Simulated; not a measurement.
{"material": "amorphous Si₉₂B₈ oxynitride with 60% N", "nominal_atomic_percent": {"B": 3.19, "N": 36.07, "O": 24.05, "Si": 36.69}, "how_its_cells_were_made": "The learned potential PET-MAD-S 1.6 cooled 6 melts of about 100 atoms (starting temperature 3900 to 4400 K) at 110 to 120 K/ps, with its pressure corrected to DFT's, to 45% of their starting temperature, and then to 300 K in a few ps. VASP, in r²SCAN+rVV10 without spin, then relaxed each glass's atoms and volume at 0 K. Springs kept the hot anions from pairing. So fast a quench leaves more disorder than a real glass has, and the composition may really crystallise or unmix.", "caution": "Some of these results are doubtful; see the notes after them.", "cells": 6, "density": {"method": "The volume that VASP's r²SCAN+rVV10 gave after the learned potential's quench.", "known_error": "It was 4% from the measured density (root mean square) in 45 oxide glasses and dense films.", "g_per_cm3": 2.74}, "thermal_conductivity": {"method": "Calculated by the harmonic theory of Allen and Feldman, in r²SCAN+rVV10 without spin, by our plane-wave PAW DFT code. That relaxed each cell's atoms again at its volume, to 0.003 eV/Å, and found its force constants by perturbation theory, at 500 eV and Γ. They were interpolated to 4×4×4 wavevectors, with the long-ranged forces of the Born charges. A mode's diffusivity sums its couplings to the others by the heat flux, and we gave that sum's delta function a Gaussian's standard deviation of 1.7 to 1.8 meV, which is four spacings of the lower half of the modes. The modes have Bose–Einstein statistics, and the structure is frozen at every temperature. Anharmonicity, the long free paths of sound waves, any electrons' heat and a film's interfaces are left out.", "known_error": "It usually reads low, and it failed its check on films. For about 55 bulk oxide glasses at room temperature, it gave a median 0.8 of the measured value, and 0.65 to 1.1 for eight in ten. About a quarter of those were measured as diffusivities, which we multiplied by our own heat capacities. For 19 oxide and nitride films the median was 0.8 too, but that range was 0.5 to 1.6, and it predicted the changes between one laboratory's films no better than assuming none. In–Zn and In–Ga–Zn oxides read 0.45 to 0.75, and no oxide of Hf or Zr could be checked. Other temperatures are nearly unchecked, and the cold values can be much lower still, as Si₃N₄'s was at 100 K.", "numerical_tests": "In tests on three to fourteen oxide cells each, other k-points, a higher cutoff or HSE06 moved the value at 300 K by under 2%. Twice the atoms moved Al₂O₃'s by 2%, and SiO₂'s by −1 ± 8%. VASP's force constants, with our own sum, agreed within 3% in two cells.", "cautions": ["Some of these results are doubtful; see the notes after them."], "at_300_k_w_per_m_k": 1.16, "its_standard_error_over_the_cells": 0.05, "by_cell_at_300_k_w_per_m_k": {"1": 1.23, "2": 1.26, "3": 1.03, "4": 1.28, "5": 1.23, "6": 0.968}, "thermal_diffusivity_at_300_k_mm2_per_s": 0.598, "by_temperature_w_per_m_k": {"100 K": 0.454, "150 K": 0.71, "200 K": 0.906, "250 K": 1.05, "300 K": 1.16, "400 K": 1.32, "500 K": 1.41, "600 K": 1.47}, "notes_on_the_results": {"cautions": ["In cells 1, 2, 3 and 5, halving or doubling the Gaussian changes the value at 100 K by 11 to 14%."]}}, "minimum_thermal_conductivity": {"method": "Cahill and Pohl's formula, for comparison, with the speeds of sound from Voigt's averages of VASP's r²SCAN+rVV10 elastic constants. For those a learned potential proposed how the ions follow a strain.", "known_error": "For about 75 oxides and nitrides, the value at 300 K was a median 1.0 times the measured one, and 0.7 to 1.6 for eight in ten. Such cells' Young's moduli average about a fifth under the measured ones, so the speeds are probably a tenth low.", "longitudinal_and_transverse_speeds_km_per_s": [8.61, 4.98], "at_300_k_w_per_m_k": 1.4, "at_high_temperature_w_per_m_k": 2.0}, "thermodynamics": {"method": "Our harmonic sums over the same r²SCAN+rVV10 modes of our DFT code, at constant volume.", "known_error": "They weren't checked against measurements. They leave out anharmonicity, expansion, the glass transition and the configurational entropy.", "heat_capacity_j_per_g_k": {"100 K": 0.193, "150 K": 0.345, "200 K": 0.484, "250 K": 0.606, "300 K": 0.71, "400 K": 0.869, "500 K": 0.976, "600 K": 1.05}, "vibrational_entropy_at_300_k_j_per_k_and_mole_of_atoms": 11.0, "zero_point_energy_mev_per_atom": 111.0}, "vibrations": {"method": "Our sums over the same harmonic r²SCAN+rVV10 modes and Allen–Feldman diffusivities of our DFT code, with the cells pooled. A participation ratio is 1 where all atoms share a mode's energy equally.", "known_error": "They weren't checked against measurements. In four cells of various glasses, VASP's wavenumbers agreed within about 5 cm⁻¹ (root mean square). So small a cell describes the lowest band poorly, and overstates a localised mode's participation ratio.", "columns": ["per cent of the modes", "their mean diffusivity in mm²/s", "per cent of the conductivity at 300 K", "their mean participation ratio at Γ", "per cent of the infrared intensity at Γ, by the Born charges of every cell"], "by_wavenumber_per_cm": {"0 to 100": [1.8, 1.626, 8.5, 0.29, 0.0], "100 to 200": [8.8, 0.88, 22.1, 0.44, 0.4], "200 to 300": [11.5, 0.724, 22.3, 0.46, 1.0], "300 to 400": [12.8, 0.63, 19.3, 0.49, 2.9], "400 to 500": [11.7, 0.498, 12.2, 0.47, 6.2], "500 to 600": [7.4, 0.413, 5.4, 0.41, 4.8], "600 to 700": [7.7, 0.364, 4.0, 0.37, 5.3], "700 to 800": [8.3, 0.243, 2.3, 0.32, 9.7], "800 to 900": [8.3, 0.209, 1.5, 0.25, 21.2], "900 to 1000": [7.4, 0.228, 1.1, 0.2, 20.2], "1000 to 1100": [6.5, 0.239, 0.8, 0.19, 14.3], "1100 to 1200": [4.5, 0.218, 0.4, 0.13, 6.3], "1200 to 1300": [2.2, 0.138, 0.1, 0.06, 4.3], "1300 to 1400": [0.7, 0.079, 0.0, 0.04, 1.8], "1400 to 1500": [0.2, 0.034, 0.0, 0.02, 0.6], "1800 to 1900": [0.1, 0.012, 0.0, 0.02, 0.7], "1900 to 2000": [0.1, 0.028, 0.0, null, 0.0], "2000 to 2100": [0.1, 0.021, 0.0, 0.02, 0.3]}}, "dielectric_response": {"method": "Perturbation theory in r²SCAN+rVV10 by our DFT code, on a shifted 2×2×2 mesh, with the ions' part from the harmonic modes at Γ. One soft mode can dominate that part in a cell, so these are medians over every cell.", "known_error": "These weren't themselves checked against measurements. In 356 oxide cells both constants were a median 2% above those of a method in VASP, whose static constant erred by about 25% against measured oxides. That one was 1.6 to 1.8 times too high for five of nine films with much La or Zr, and only 0.4 to 0.6 of the four highest measured constants, those of Nb₂O₅, SrTa₂O₆, LaLuO₃ and a bismuth borate.", "electronic_dielectric_constant": 3.32, "static_dielectric_constant": 6.43, "mean_born_charges_e": {"B": 2.04, "N": -2.24, "O": -1.88, "Si": 3.26}}, "notes_on_the_results": {"caution": ["In these cells, as last relaxed in r²SCAN+rVV10 by our DFT code, boron has only two neighbours within 2 Å at 3 of 19 sites. The learned potential's fast quench often leaves such atoms, which a real glass needn't have. In r²SCAN+rVV10, cells with them typically have a harmonic mode at 1,800 to 2,100 cm⁻¹, which cells without them lack."]}, "run_times": ["r²SCAN+rVV10 relaxation, perturbation theory with a field and Allen–Feldman sums in our DFT code, 6 runs (98 to 103 atoms): 316 to 426 s each on 16 vCPUs (AMD EPYC)."]}